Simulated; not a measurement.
{"formula": "LuNi2Si2", "space_group": "I4/mmm", "property": "surface energy and work function", "of": {"face": "(1 0 3)", "termination": "Ni, with Si at 0.31 Å beneath it as cut"}, "method": {"name": "r²SCAN on a slab", "program": "dft", "known_error": "In our r²SCAN tests, work functions were 0.2 eV too low on average and up to 0.7 (37 faces of 16 crystals), and five elements' mean surface energies within 21% of measurement; compounds' are untested."}, "notes": ["The slab has no spin, so any moment that Ni would take up at the face is left out.", "The surface stress is rough: in our test on one face of a metal, it went from 0.8 to 1.9 N/m with the mesh and the thickness.", "The slab is bare and stoichiometric. A learned potential (PET-OMat) chose its cut and starting positions, from which r²SCAN relaxed it. A reconstruction may have been missed, and no other thickness was tried."], "values": {"surface_energy_J_per_m2": 1.65, "work_function_eV": 4.31, "tensile_surface_stress_averaged_over_directions_N_per_m": 0.8, "outer_atoms_move_out_from_slab_middle_A": {"Ni": -0.32}}, "structure": {"cell": {"a": 3.884, "c": 9.451}, "sites": [["Lu", "2a", 0, 0, 0], ["Ni", "4d", 0, 0.5, 0.25], ["Si", "4e", 0, 0, 0.3747]], "relaxed_in": "r²SCAN", "starting_structure": "a calculated one from the Materials Project", "slab": {"atoms": 30, "thickness_A": 14.7, "surface_cell": {"a": 3.88, "b": 7.75, "gamma": 104.5}}}, "ground_state": {"method": "r²SCAN", "program": "dft", "energy_above_hull_meV_per_atom": 0, "magnetic_order": "none"}, "notes_on_the_results": {"notes": ["The cut breaks 20.6 Lu–Ni (3.06 Å), 13.7 Lu–Si (2.99 Å), 6.9 Ni–Ni (2.75 Å), 6.9 Ni–Si (2.27 Å) and 3.4 Si–Si (2.37 Å) bonds per nm², for the two new faces together."]}, "run_times": {"this_property": ["The learned potential PET-OMat, first guess at the structure, which DFT may not use (5 atoms): 10 s on 4 vCPUs (AMD EPYC).", "The learned potential PET-OMat, screening and relaxations of candidate slabs, 3 runs (at most 112 atoms): from 34 s (1 face) to 2.8 min (13 faces) on 16 vCPUs (AMD EPYC), summing to 4.0 min.", "r²SCAN relaxation in a fixed cell, 5 runs (cell with vacuum): from 16 s (15 atoms, 100 k-points, 4 steps) to 69 s (40 atoms, 40 k-points, 5 steps) on 16 vCPUs, summing to 3.6 min.", "r²SCAN single point, 6 runs: from 20 s (10 atoms, 1,372 k-points) to 82 s (40 atoms, 84 k-points, cell with vacuum) on 16 vCPUs (AMD EPYC), summing to 4.8 min.", "r²SCAN single point, 4 runs: from 13 s (5 atoms, 14×14×14 k-mesh) to 77 s (15 atoms, 196 k-points, cell with vacuum) on 4 vCPUs (AMD EPYC), summing to 3.4 min.", "Together these used 3.6 vCPU-hours.", "These runs were for 5 cuts of its faces together."]}}